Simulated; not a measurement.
{"property": "XPS core-level shifts at a defect", "host": "α-Al₂O₃", "formula": "Al2O3", "space_group": "R-3c", "defect": "C on a site of O next to Zr on a site of Al", "symbol": "C_O–Zr_Al(-1)", "charge": -1, "series": ["Core-level shifts of C in α-Al₂O₃", "Core-level shifts of Zr in α-Al₂O₃", "Core-level shifts of the host's atoms around a guest on a site of O next to Zr on a site of Al in α-Al₂O₃"], "method": "Every value is calculated by DFT, and not measured, in the plane-wave PAW program VASP 6.6.1. The cell has 190 sites, on a lattice from r²SCAN in our DFT code, with one mean-value k-point, a cutoff of 410 eV and the PAW files Al_GW, C, O and Zr_sv. The start is the lowest state of this charge in an earlier search of many sites, shapes and spins, in r²SCAN and HSE06. Its relaxation is in the meta-GGA r²SCAN, as a closed shell. That state's bonds, charges and core levels are used to choose at most three atoms, within 5.5 Å of the defect. On that structure, r²SCAN, the screened hybrid HSE06 and the GGA PBEsol give each one's binding energy as the difference of two total energies (ΔSCF), without and with a whole core hole. Its electron leaves the cell, the valence electrons relax, and the atoms and the other core electrons are held. The hole has no spin, and there is no spin–orbit coupling. Such an energy holds a constant of the PAW file, so only its shift is given, from a reference in the same supercell. Our own code aligns each cell with the perfect one by its far atoms' core levels, and takes out the potential of a charged defect's images, as Kumagai and Oba's point charges (Phys. Rev. B 89, 195205) in the crystal's calculated static permittivity. Bader charges are from critic2, with the smooth valence density summed in the whole density's basins, so they can differ from all-electron ones. The warm-ups start from neutral atoms' density, which in a charged cell draws a harmless warning from VASP's mixer (BRMIX).", "definitions": "A positive shift is to a higher binding energy. It's that between two peaks of one sample, with one Fermi level, in the limit of few defects. A defect that moves the Fermi level also moves all the peaks together, which isn't counted. A charged defect's own potential is counted, with no screening by free carriers or by a nearby defect of the other sign. The initial-state part is from the Kohn–Sham core level in the ground state, and the screening part is the rest, which is negative where the electrons screen the hole better than at the reference. The final state is the one that an SCF with a closed shell reached, and there are no satellites, widths or intensities. Few atoms lie beside a dilute defect, so a shift doesn't show that its peak could be seen. A small v is a vacancy.", "lab_check": "This method missed its lab check, whose mark was a mean miss of 25%. On 36 shifts of a host's atom with one or two known bonds changed, r²SCAN's mean miss was 0.63 eV, or 56% of the measured shifts' mean size (59% in HSE06 and 52% in PBEsol). Of the 34 that were measured at 0.3 eV or more, it gave 33 the right sign and 1 almost no shift, but it gave the smaller shift of Si–H in silicon the wrong sign. All are lines of O, C, Si, Ge or As, so no metal's line was checked, and none was measured at a lone defect in a bulk crystal. They are of the same bond at a surface, at an interface or in a film, where its strain, screening and charge differ. Our shift was too large in 13 of the 14 where our defect was charged (mostly O–H), and too small in 15 of the 22 where it was neutral. On 6 shifts between two forms of a guest, mostly in heavily doped or implanted samples, r²SCAN's mean miss was 2.55 eV (89%), with every sign right. Most of that miss is from two shifts in SiO₂ between forms of opposite charge, which it made about 2.5 times too large.", "known_error": "In our tests in r²SCAN, a cell about twice as large moved 35 shifts at 16 charged defects by a mean 0.02 eV (1.5% of their mean size) and at most 0.08, and 12 shifts at 6 neutral ones by a mean 0.04 eV (6%) and at most 0.15, at a deep defect in silicon. A cutoff of 600 eV with harder PAW files for the light elements moved 20 shifts by a mean 0.01 eV (0.7%). Like atoms' core levels in the perfect cells differ by up to 0.04 eV, and mostly by under 0.01, so a shift of under 0.1 eV means little. Searching 61 defects again, with three times the random moves, found a lower state at 7 of their 183 stable charges (4%).", "notes": ["In our tests on a few gas molecules, the frozen core of this PAW file for Al put two Al 2p shifts a mean 0.15 eV (12%) off all-electron ΔSCF's in PySCF."], "lines": [{"line": "C 1s", "atom": "C1", "which": "the defect's own C", "neighbours_in_r²SCAN": "3 Al at 1.86 to 1.95 Å and 1 Zr at 1.96 Å", "Bader_charge_in_r²SCAN_e": -2.41, "against": "the line of C_Al(+1) in the same crystal", "note": "With the hole in the reference the lowest empty level lies only 0.16 eV in r²SCAN and 0.14 eV in PBEsol above the highest filled one, at this k-point. So some charge may have fallen towards that hole, or another final state may lie close by, and this shift is less sure.", "shift_eV": {"r²SCAN": -12.91, "HSE06": -13.21, "PBEsol": -11.98}, "agreement_between_methods": "The three methods agree on the sign. They span 1.23 eV, or 10% of their mean size.", "parts_in_r²SCAN_eV": {"initial_state": -12.02, "screening": -0.89}, "alignment_and_images_included_in_r²SCAN_eV": -0.54, "reference_sites_in_r²SCAN": [{"neighbours": "3 O at 1.30 Å", "Bader_charge_e": 2.31}]}, {"line": "Zr 3d", "atom": "Zr2", "which": "the defect's own Zr", "neighbours_in_r²SCAN": "1 C at 1.96 Å and 5 O at 2.00 to 2.23 Å", "Bader_charge_in_r²SCAN_e": 2.33, "against": "the line of Zr_Al(+1) in the same crystal", "shift_eV": {"r²SCAN": -3.33, "HSE06": -3.42, "PBEsol": -3.12}, "agreement_between_methods": "The three methods agree on the sign. They span 0.30 eV, or 9% of their mean size.", "parts_in_r²SCAN_eV": {"initial_state": -3.0, "screening": -0.33}, "alignment_and_images_included_in_r²SCAN_eV": -0.68, "reference_sites_in_r²SCAN": [{"neighbours": "6 O at 1.98 to 2.15 Å", "Bader_charge_e": 2.63}]}, {"line": "Al 2p", "atom": "Al3", "which": "the Al whose bonds the defect changes most, or one of several such, which is on or near a site of its own, 1.9 Å from the nearest part of the defect", "neighbours_in_r²SCAN": "1 C at 1.86 Å and 5 O at 1.88 to 2.06 Å", "Bader_charge_in_r²SCAN_e": 2.46, "against": "the line of Al in the perfect crystal", "shift_eV": {"r²SCAN": -1.62, "HSE06": -1.61, "PBEsol": -1.52}, "agreement_between_methods": "The three methods agree on the sign. They span 0.10 eV, or 6% of their mean size.", "parts_in_r²SCAN_eV": {"initial_state": -1.29, "screening": -0.33}, "alignment_and_images_included_in_r²SCAN_eV": -0.23, "reference_sites_in_r²SCAN": [{"neighbours": "6 O at 1.86 to 1.97 Å", "Bader_charge_e": 2.51}]}], "structure_in_r²SCAN": {"shape": "One C lies on a 4-fold site of O, with 3 Al at 1.86 to 1.95 Å and 1 Zr at 1.96 Å. One Zr lies on a 6-fold site of Al, with 1 C at 1.96 Å and 5 O at 2.00 to 2.23 Å. Those two atoms are 1.96 Å apart.", "largest_force_eV_per_Å": 0.03, "triplet_above_the_closed_shell_at_this_structure_and_k_point_eV": 3.04, "nearest_and_most_shifted_atoms": {"columns": "atom, x, y and z (Å from the defect's middle), Bader charge (e), and initial-state shift (eV; Al 2p, C 1s, O 1s and Zr 3d) from its own site in the perfect crystal, or for one of the defect's own atoms from its reference", "rows": ["C1 -0.343 -0.582 0.713 -2.41 -12.02", "Zr2 0.343 0.582 -0.713 +2.33 -3.00", "Al3 -2.040 -0.645 1.479 +2.46 -1.29", "Al4 0.369 -2.120 -0.126 +2.46 -1.21", "Al5 0.293 0.708 2.026 +2.47 -1.11", "O6 1.241 -0.944 -1.647 -1.57 -0.53", "O7 -1.486 0.884 -1.594 -1.59 -0.37", "O8 1.398 2.298 -1.539 -1.62 -0.73", "O9 1.981 0.833 0.700 -1.61 -0.78", "O10 -0.440 2.123 0.689 -1.62 -0.80", "O11 -1.332 0.659 2.907 -1.68 -0.67", "O12 1.330 -0.622 2.872 -1.68 -0.47", "O13 -1.346 -1.948 2.910 -1.68 -0.68", "O14 -1.109 -2.058 -1.588 -1.68 -0.52", "O15 2.077 -2.162 0.642 -1.68 -0.41", "O16 -0.589 -3.471 0.644 -1.68 -0.37"]}, "references": {"C_Al(+1)": "One C lies 0.86 Å from a 6-fold site of Al, with 3 O at 1.30 Å.", "Zr_Al(+1)": "One Zr lies on a 6-fold site of Al, with 6 O at 1.98 to 2.15 Å."}, "primitive_cell_Å": ["-4.7596 0.0000 0.0000", "2.3798 -4.1219 0.0000", "-2.3798 1.3740 4.3321"], "supercell_matrix": [[-2, -3, -1], [0, 2, -1], [3, 0, -1]], "nearest_image_Å": 12.7}, "run_times": ["r²SCAN relaxation in VASP, with core levels and a triplet's single point, 3 runs (190 atoms): 694 to 839 s each on 16 vCPUs (AMD EPYC).", "r²SCAN relaxation of the perfect cell in VASP, with core levels and Bader charges (190 atoms): 284 s on 16 vCPUs (AMD EPYC).", "r²SCAN single point in VASP, and its Bader charges in critic2, 4 runs (190 atoms): 164 to 226 s each on 16 vCPUs (AMD EPYC, Intel Xeon).", "r²SCAN single points without a core hole and with each, in VASP, from a semilocal warm-up, 5 runs (190 atoms): 305 to 1,518 s each on 16 vCPUs (AMD EPYC, Intel Xeon).", "HSE06 single point without a core hole, in VASP, from a semilocal warm-up, 4 runs (190 atoms): 809 to 1,161 s each on 16 vCPUs (AMD EPYC).", "HSE06 single point with a core hole, in VASP, from a semilocal warm-up, 7 runs (190 atoms): 904 to 1,529 s each on 16 vCPUs (AMD EPYC, Intel Xeon).", "PBEsol single points without a core hole and with each, in VASP, from a semilocal warm-up, 5 runs (190 atoms): 150 to 363 s each on 16 vCPUs (AMD EPYC, Intel Xeon).", "PBEsol single point without a core hole, in VASP, from a semilocal warm-up (190 atoms): 63 s on 16 vCPUs (Intel Xeon)."]}